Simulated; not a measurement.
{"formula": "TlSCN", "space_group": "Pbcm", "property": "relaxed structure and formation energy", "method": {"name": "r²SCAN", "program": "our DFT code", "known_error": "On compounds other than oxides and halides in our tests, it missed measured formation enthalpies by 0.06 eV per atom and volumes by 1.6% on average. Its competing phases and elements may have used any of our builds. Put on one zero, their energies agreed within 0.13 meV per atom in nine of ten, but about one magnetic run in fifty ended in another state."}, "notes": ["A learned potential took the relaxation's first steps, and DFT finished it. No distortion of lower symmetry was looked for, except any that an order of spins or orbitals brings, so the crystal may be unstable against one.", "The values with spin–orbit coupling rest on a further run, with no atom moved. All the others leave it out. In our tests on six compounds, our DFT code and VASP differed by 0.01 eV per atom on average in the coupling's effect on the formation energy.", "The hull is built from a list of measured and predicted phases of these elements, in the same method. Most of those were relaxed by a learned potential and then loosely by DFT, which in a few left the potential's cell as it was.", "Without spin–orbit coupling, which lowers free atoms of Tl, Pb, Bi and Po, the cohesive energy is too high.", "Our list of phases has no other structure of this formula, so none was compared.", "The relaxed crystal is itself among the listed phases, one from the Materials Project.", "The gap in r²SCAN is typically 20 to 30% too narrow, by our tests.", "With spin–orbit coupling a gap in r²SCAN is usually too narrow, so it needn't be nearer the real one than the gap without."], "values": {"formation_energy_eV_per_atom": -0.007, "energy_above_hull_meV_per_atom": 165, "cohesive_energy_eV_per_atom": 4.37, "band_gap_eV": 2.29, "gap_is_direct": false, "least_direct_gap_eV": 2.7, "density_g_per_cm3": 5.02, "volume_Å3_per_atom": 21.72, "magnetic_order": "none", "formation_energy_with_spin_orbit_eV_per_atom": 0.038, "band_gap_with_spin_orbit_eV": 2.04, "least_direct_gap_with_spin_orbit_eV": 2.43, "dimensions_of_bonding": 3, "is_polar": false, "nearest_neighbours_Å": {"C–N": 1.18, "C–S": 1.63, "Tl–N": 3.06}, "neighbours": {"Tl": "4 N (2 at 3.06 and 2 at 3.10 Å) and 4 S (2 at 3.34 and 2 at 3.39 Å) [TlN₄S₄ square antiprism]", "C": "1 N at 1.18 Å and 1 S at 1.63 Å (N–C–S 180°)", "N": "1 C at 1.18 Å and 4 Tl (2 at 3.06 and 2 at 3.10 Å)", "S": "1 C at 1.63 Å and 4 Tl (2 at 3.34 and 2 at 3.39 Å)"}, "shortest_distances_of_other_pairs_Å": {"Tl–C": 3.58, "Tl–Tl": 3.76}, "lowest_mixture_of_other_formulas": [{"formula": "Tl4S3", "space_group": "P2_1/c", "share_of_atoms": 0.375, "formation_energy_eV_per_atom": -0.382, "structure_is_from": "the Materials Project"}, {"formula": "N2", "space_group": "Pa-3", "share_of_atoms": 0.25, "formation_energy_eV_per_atom": -0.016, "structure_is_from": "the Materials Project"}, {"formula": "C", "share_of_atoms": 0.25}, {"formula": "Tl2S5", "space_group": "P2_12_12_1", "share_of_atoms": 0.125, "formation_energy_eV_per_atom": -0.201, "structure_is_from": "the Materials Project"}], "energy_above_that_mixture_meV_per_atom": 165}, "measured": ["Measured: density 4.95 g/cm³.", "Measured: density 4.96 g/cm³.", "Measured: density 4.954 g/cm³ (293 K).", "Measured: formation enthalpy 6.8 kcal/mol, or 0.0737 eV/atom (single crystal, 298 K).", "Measured: formation enthalpy 0.0737 eV/atom (single crystal, 298 K).", "Measured: formation enthalpy 6.8 kcal/mol (single crystal, 298 K)."], "structure": {"cell": {"a": 6.81, "b": 6.78, "c": 7.526}, "sites": [["Tl", "4c", 0.2083, 0.25, 0], ["C", "4d", 0.2382, 0.7193, 0.25], ["N", "4d", 0.118, 0.5937, 0.25], ["S", "4d", 0.4032, 0.8936, 0.25]], "relaxed_in": "r²SCAN", "before_relaxation": {"source": "a calculated one from the Materials Cloud three-dimensional crystals database, as copied in the data set Massive Atomic Diversity", "space_group": "Pbcm", "cell": {"a": 6.725, "b": 6.658, "c": 7.3}, "sites": [["Tl", "4c", 0.2094, 0.25, 0], ["C", "4d", 0.2413, 0.7225, 0.25], ["N", "4d", 0.1175, 0.5947, 0.25], ["S", "4d", 0.4097, 0.8989, 0.25]]}}, "notes_on_the_results": {"notes": ["Through its 4 N and 4 S, Tl shares faces with 2 Tl, edges with 4 Tl, and corners with 8 Tl. That count leaves out C.", "The formation energy is relative to hcp Tl, graphite, N₂ molecules and orthorhombic S₈.", "No moments survive from a start with parallel spins.", "The band gap is indirect, from Γ to a point near k = (0.5, 0.43, 0). The least direct gap lies at Γ. Here k is in the reciprocal axes of the conventional cell."]}, "run_times": {"relaxation_and_ground_state": ["Our DFT code, r²SCAN single point, 2 runs (16 atoms): 10 s (3×3×3 k-mesh) and 19 s (36 k-points, spin-polarised) on 4 vCPUs (AMD EPYC).", "Our DFT code, r²SCAN relaxation (16 atoms, 36 k-points, 7 steps): 22 s on 4 vCPUs (AMD EPYC).", "Our DFT code, r²SCAN relaxation (16 atoms, 120 k-points, 2 steps): 6 s on 16 vCPUs (AMD EPYC).", "Our DFT code, r²SCAN single point with band energies (16 atoms, 36 k-points, bands at 67 k-points): 8 s on 16 vCPUs (AMD EPYC).", "Our DFT code, r²SCAN single point with band energies, 2 runs (16 atoms, 36 k-points): 13 s (bands at 22 k-points) and 16 s (bands at 34 k-points) on 4 vCPUs (AMD EPYC).", "Our DFT code, r²SCAN+SOC single point with band energies, 2 runs (16 atoms, 3×3×3 k-mesh): 9 s (bands at 15 k-points) and 14 s (with a search for the band edges over many further k-points) on 16 vCPUs (AMD EPYC).", "Together these used 15 vCPU-minutes."]}}